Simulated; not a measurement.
{"formula": "BaB5O7F3", "space_group": "Cmc2_1", "property": "electric field gradients and quadrupole couplings", "method": {"name": "r²SCAN", "program": "dft", "known_error": "In our tests on 74 crystals, 83 quadrupole couplings of various elements lay typically 10% from the measured ones, and within 25% four times in five, though small ones can be far off."}, "notes": ["The gradients are for atoms at rest. Vzz is the tensor's principal value of largest size. A coupling is the size of eQVzz/h, for the isotope's tabulated quadrupole moment Q (Stone, IAEA, INDC(NDS)-0833, 2021). A site's number counts its element's sites in the structure's order.", "The remaining notes are on the crystal's structure and ground state.", "The gap in r²SCAN is typically 20 to 30% too narrow, by our tests."], "caution": "Some of these results are doubtful; see the notes after them.", "values": {"sites": {"Ba": {"Vzz_1e21_V_per_m2": 8.26, "asymmetry": 0.14, "isotope": "137Ba", "quadrupole_coupling_size_MHz": 47.2, "highest_NQR_line_MHz": 23.7}, "B1": {"Vzz_1e21_V_per_m2": -0.53, "asymmetry": 0.89, "Vzz_axis": "along a", "isotope": "11B", "quadrupole_coupling_size_MHz": 0.522, "highest_NQR_line_MHz": 0.294}, "B2": {"Vzz_1e21_V_per_m2": 0.66, "asymmetry": 0.76, "Vzz_axis": "at 53° to its shortest bond (to F)", "isotope": "11B", "quadrupole_coupling_size_MHz": 0.652, "highest_NQR_line_MHz": 0.356}, "B3": {"Vzz_1e21_V_per_m2": 2.44, "asymmetry": 0.08, "Vzz_axis": "at 89° to its shortest bond (to O)", "isotope": "11B", "quadrupole_coupling_size_MHz": 2.4, "highest_NQR_line_MHz": 1.2}, "O1": {"Vzz_1e21_V_per_m2": -13.3, "asymmetry": 0.12, "isotope": "17O", "quadrupole_coupling_size_MHz": 8.24, "highest_NQR_line_MHz": 2.46}, "O2": {"Vzz_1e21_V_per_m2": 8.64, "asymmetry": 0.16, "isotope": "17O", "quadrupole_coupling_size_MHz": 5.35, "highest_NQR_line_MHz": 1.6}, "O3": {"Vzz_1e21_V_per_m2": 10.1, "asymmetry": 0.16, "isotope": "17O", "quadrupole_coupling_size_MHz": 6.24, "highest_NQR_line_MHz": 1.86}, "O4": {"Vzz_1e21_V_per_m2": 9.26, "asymmetry": 0.11, "isotope": "17O", "quadrupole_coupling_size_MHz": 5.73, "highest_NQR_line_MHz": 1.71}, "F1": {"Vzz_1e21_V_per_m2": 14.8, "asymmetry": 0.0}, "F2": {"Vzz_1e21_V_per_m2": 15.2, "asymmetry": 0.05}}}, "structure": {"cell": {"a": 10.194, "b": 9.026, "c": 8.27}, "sites": [["Ba", "4a", 0, 0.2527, 0], ["B", "4a", 0, 0.327, 0.3905], ["B", "8b", 0.1356, 0.1524, 0.5814], ["B", "8b", 0.2294, 0.2633, 0.3262], ["O", "4a", 0, 0.1995, 0.5112], ["O", "8b", 0.1129, 0.3245, 0.2845], ["O", "8b", 0.1579, 0.2224, 0.7368], ["O", "8b", 0.2388, 0.1867, 0.4683], ["F", "4a", 0, 0.4579, 0.4841], ["F", "8b", 0.1301, -0.0032, 0.6017]], "relaxed_in": "r²SCAN", "starting_structure": "a guess, made by putting other elements into another crystal's structure, and relaxing or resizing it with learned potentials"}, "ground_state": {"method": "r²SCAN", "program": "dft", "energy_above_hull_meV_per_atom": 2, "magnetic_order": "none"}, "notes_on_the_results": {"notes": ["By Löwdin's projections, B1's p orbital along the axis of Vzz holds 0.57 electrons, and the two across it 0.55 each on average; B2's p orbital along the axis of Vzz holds 0.53 electrons, and the two across it 0.56 each on average; B3's p orbital along the axis of Vzz holds 0.51 electrons, and the two across it 0.62 each on average. These counts move charge from anions to cations, so they compare only between sites with like neighbours, and to about 0.03 electron. In our tests an imbalance of under 0.2 electron followed the gradient poorly.", "Where the asymmetry is near 1, Vzz's sign and axis say little."]}, "run_times": {"this_property": ["r²SCAN single point with electric field gradients (32 atoms, 108 k-points): 13 s on 16 vCPUs (AMD EPYC).", "r²SCAN single point (32 atoms, 108 k-points): 19 s on 16 vCPUs (AMD EPYC).", "Together these used 8.5 vCPU-minutes."]}}